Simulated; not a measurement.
{"formula": "Ca2NiMnO6", "space_group": "P312", "property": "dielectric response", "method": {"name": "r²SCAN+U (U = 2.4 eV on Ni and 1.7 eV on Mn) finite displacements for the vibrations and the Born charges, by forces and Berry phases, and HSE06 perturbation theory for the electronic permittivity, at 0 K, in its magnetic order", "program": "dft", "known_error": "In our tests of this method on magnetic insulators in which HSE06 gave a value, most of them with a U, the electronic permittivity was typically 5% from the measured one (12 crystals, whose mean errors reached 10%), and the static one typically 7% (15, many measured at room temperature, whose mean errors reached 21%)."}, "notes": ["Perturbation theory here doesn't take r²SCAN with spin, so the electronic permittivity is HSE06's, on the same structure.", "The indices and the reflectance, at normal incidence, hold well below the gap and above the vibrations, and the polarisability is by Clausius and Mossotti's relation. A single permittivity is a mean over directions, and the single index and the reflectance follow from the mean electronic permittivity. The principal indices are listed lowest first, and the birefringence is their spread.", "Tensors have x along a and y in the plane of a and b, and a Born tensor is that of the atom at its site's listed position, with a row for each direction of the field. An element's sites are numbered in the structure's order.", "The listed frequencies are harmonic, at Γ and transverse, with each degenerate set given once. Stability away from Γ wasn't calculated.", "The static permittivity is for a cell that keeps its shape, so it leaves out any part from a piezoelectric strain.", "The remaining notes are on the crystal's structure and ground state.", "In our tests on oxides, the gap in r²SCAN with a U missed measured ones by 0.5 eV on average, and was about as often too wide as too narrow.", "r²SCAN+U can choose the wrong magnetic order, or give one to a crystal that really has none."], "caution": "The crystal's structure or ground state is in some doubt; see the notes after the results.", "structure": {"cell": {"a": 5.423, "c": 4.88}, "sites": [["Ca", "1a", 0, 0, 0], ["Ca", "1d", "1/3", "2/3", 0.5], ["Ni", "1e", "2/3", "1/3", 0], ["Mn", "1f", "2/3", "1/3", 0.5], ["O", "6l", 0.4012, 0.0679, 0.2479]], "relaxed_in": "r²SCAN+U (U = 2.4 eV on Ni and 1.7 eV on Mn)", "starting_structure": "a calculated one from the Alexandria database"}, "values": {"static_permittivity": 10.6, "electronic_permittivity": 4.53, "ionic_permittivity": 6.05, "refractive_index": 2.13, "principal_refractive_indices": [1.89, 1.89, 2.54], "birefringence": 0.649, "reflectance_below_the_gap": 0.13, "electronic_polarisability_Å3_per_formula_unit": 16.0, "static_permittivity_tensor": [[8.19, 0, 0], [0, 8.19, 0], [0, 0, 15.4]], "electronic_permittivity_tensor": [[3.57, 0, 0], [0, 3.57, 0], [0, 0, 6.45]], "born_charges_e": [{"site": "Ca1", "mean": 2.55, "tensor": [[2.87, 0, 0], [0, 2.87, 0], [0, 0, 1.89]]}, {"site": "Ca2", "mean": 2.7, "tensor": [[2.86, 0, 0], [0, 2.86, 0], [0, 0, 2.38]]}, {"site": "Ni", "mean": 2.14, "tensor": [[1.25, 0, 0], [0, 1.25, 0], [0, 0, 3.93]]}, {"site": "Mn", "mean": 3.67, "tensor": [[2.0, 0, 0], [0, 2.0, 0], [0, 0, 7.02]]}, {"site": "O", "mean": -1.84, "tensor": [[-1.17, -0.58, -0.2], [-0.55, -1.83, 0.1], [-0.29, 0.22, -2.54]]}], "infrared_active_frequencies_cm-1": [82, 202, 238, 251, 262, 289, 359, 414, 449, 469, 494, 507, 563, 611, 636], "permittivity_that_each_adds": [0.59, 0.0, 0.09, 2.28, 0.06, 0.01, 0.0, 0.0, 1.81, 0.03, 0.04, 0.49, 0.0, 0.63, 0.02], "other_optical_frequencies_cm-1": [339, 573, 683], "highest_polar_longitudinal_frequency_cm-1": 702}, "ground_state": {"method": "r²SCAN+U", "program": "dft", "energy_above_hull_meV_per_atom": 23, "magnetic_order": "ferromagnetic", "kind_of_order_is_decided_in_this_method": false}, "notes_on_the_results": {"notes": ["Of the 6.05 that the ions add to the mean permittivity, 2.28 comes from the vibration at 251 cm⁻¹ (kinetic energy 69% Ca, 15% Ni and 15% O), 1.81 from that at 449 cm⁻¹ (55% O and 43% Mn) and 0.63 from that at 611 cm⁻¹ (65% O, 21% Ni and 14% Mn). The lowest vibration that adds 0.1 or more is at 82 cm⁻¹ (52% O and 38% Ca), and adds 0.59. The polar vibrations' mean frequency, weighted by what each adds and taken over inverse squares, is 208 cm⁻¹.", "The lowest optical vibration's kinetic energy is 52% O and 38% Ca, and the highest one's 100% O.", "For comparison, the crystal was relaxed again and calculated wholly in PBEsol, with a U of 3.9 eV on Mn and 6.2 eV on Ni. Its volume there is 0.8% smaller. Its gap on the k-mesh is then 1.43 eV. That gives a mean electronic permittivity of 5.29 and a static one of 11.4, with the lowest vibration at 80 cm⁻¹. That relaxation, and any run in PBEsol with phonons or Berry phases, count in this record's times, but not in its values.", "The remaining notes are on the crystal's structure and ground state.", "The magnetic order is undecided, since the lowest states are too close to rank with confidence.", "The gap depends on the order: in r²SCAN+U and on the same k-points, another state, with opposed spins and no net moment, has a gap that is 0.05 eV wider."]}, "run_times": {"this_property": ["r²SCAN+U finite-difference Γ-point phonons with their ground state (10 atoms, 150 k-points, spin-polarised): 77 s on 16 vCPUs (AMD EPYC).", "r²SCAN+U single point with Berry-phase polarisation (10 atoms, 6×6×6 k-mesh, spin-polarised): 16 s on 4 vCPUs (AMD EPYC).", "r²SCAN+U single point with Berry-phase polarisation, 10 runs (10 atoms, 6×6×6 k-mesh, spin-polarised): 13 to 20 s each on 16 vCPUs (AMD EPYC), summing to 2.8 min.", "HSE06 single point (10 atoms, 4×4×4 k-mesh, spin-polarised): 31 s on 16 vCPUs (AMD EPYC).", "HSE06 DFPT permittivity and Born charges with their ground state (10 atoms, 4×4×4 k-mesh, further k-points of its own for the field's response, spin-polarised): 3.8 min on 16 vCPUs (AMD EPYC).", "PBEsol+U single point, 2 runs (10 atoms, spin-polarised): 10 s (96 k-points) and 20 s (392 k-points) on 4 vCPUs (AMD EPYC).", "PBEsol+U relaxation (10 atoms, 96 k-points, spin-polarised, 5 steps): 15 s on 4 vCPUs (AMD EPYC).", "PBEsol+U single point with band energies, 3 runs (10 atoms, 392 k-points, spin-polarised): from 15 s (bands at 12 k-points) to 33 s (bands at 83 k-points) on 4 vCPUs (AMD EPYC), summing to 66 s.", "PBEsol+U DFPT Γ-point phonons, permittivity and Born charges with their ground state (10 atoms, 150 k-points, further k-points of its own for the field's response, spin-polarised): 49 s on 16 vCPUs (AMD EPYC).", "Together these used 2.6 vCPU-hours."]}}